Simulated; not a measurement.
{"formula": "Ru2Ge3", "space_group": "P-4c2", "property": "relaxed structure and ground state", "method": {"name": "PBE", "program": "dft", "in_general": "The crystal is relaxed with density functional theory in a plane-wave PAW code, using PBE, a GGA functional, with spin. DFT starts from a learned potential's guess (PET-MAD or PET-OMat) where that lies near the starting structure, and from the starting structure too where the guess goes far. A few collinear magnetic orders are tried wherever a moment survives, and the relaxation keeps the starting symmetry unless such an order lowers it. All this is at 0 K, for perfectly ordered crystals, without zero-point energy, spin–orbit coupling, a Hubbard U or long-range dispersion forces."}, "values": {"volume_Å3_per_atom": 15.62, "density_g_per_cm3": 8.93, "formation_energy_eV_per_atom": -0.331, "band_gap_eV": 0.37, "least_direct_gap_eV": 0.37, "magnetic_order": "none"}, "structure": {"cell": {"a": 5.779, "c": 9.352}, "sites": [["Ru", "2a", 0, 0, 0.25], ["Ru", "2d", 0.5, 0.5, 0], ["Ru", "4i", 0, 0.5, 0.1237], ["Ge", "4e", 0.3267, 0.3267, 0.25], ["Ge", "8j", 0.1511, 0.2818, 0.9149]], "relaxed_in": "PBE", "starting_structure": "a calculated one from the Materials Project", "before_relaxation": {"space_group": "P-4c2", "cell": {"a": 5.739, "c": 9.28}, "sites": [["Ru", "2a", 0, 0, 0.25], ["Ru", "2d", 0.5, 0.5, 0], ["Ru", "4i", 0, 0.5, 0.1235], ["Ge", "4e", 0.3267, 0.3267, 0.25], ["Ge", "8j", 0.1515, 0.2824, 0.9144]]}}, "notes_on_the_results": {"notes": ["Relaxed Ru₂Ge₃: space group P-4c2, 20 atoms in the primitive cell, 15.62 Å³ per atom, 8.93 g/cm³", "Neighbours: Ru1 has 6 Ge (4 at 2.41 and 2 at 2.67 Å) and 4 Ru at 3.12 Å. Ru2 has 8 Ge (4 at 2.51 and 4 at 2.73 Å) and 4 Ru at 3.11 Å. Ru3 has 8 Ge (6 at 2.44 to 2.62 and 2 at 3.13 Å) and 4 Ru (2 at 3.11 and 2 at 3.12 Å). Ge1 has 5 Ru (2 at 2.44, 1 at 2.67 and 2 at 2.73 Å) and 3 Ge (1 at 2.83 and 2 at 2.92 Å). Ge2 has 5 Ru (4 at 2.41 to 2.62 and 1 at 3.13 Å) and 4 Ge (1 at 2.92, 2 at 3.06 and 1 at 3.07 Å).", "Formation energy: −0.331 eV per atom, from hcp Ru (space group P6_3/mmc) and Ge (space group Fd-3m).", "Magnetism: no moments survive from a start with parallel spins.", "Band gap (PBE): 0.37 eV, direct, at Γ."]}, "run_times": {"this_calculation": ["PBE single point, 4 runs (20 atoms): from 6 s (36 k-points, light settings) to 24 s (36 k-points, spin-polarised) on 4 vCPUs (AMD EPYC), summing to 59 s.", "PBE relaxation (20 atoms, 75 k-points, 5 steps): 18 s on 4 vCPUs (AMD EPYC).", "PBE single point with band energies (20 atoms, 72 k-points, bands at 63 k-points): 22 s on 16 vCPUs (Intel Xeon).", "PBE single point with band energies (20 atoms, 72 k-points, bands at 12 k-points): 18 s on 4 vCPUs (AMD EPYC).", "Together these used 12 vCPU-minutes."]}}